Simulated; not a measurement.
{"material": "amorphous Ti₇₅Si₁₃W₁₂ oxide", "family": "optical oxide films and glasses", "design": {"base": "Ti", "second": "W", "second_percent": 12, "third": "Si", "third_percent": 13, "fourth": null, "fourth_percent": 0}, "nominal_atomic_percent": {"O": 67.95, "Si": 4.17, "Ti": 24.04, "W": 3.85}, "method": "The learned potential PET-MAD-S 1.6 cooled 6 melts of about 100 atoms (starting temperature 3000 to 3300 K) at 66 to 73 K/ps, with its pressure corrected to DFT's, to 45% of their starting temperature, and then to 300 K in a few ps. r²SCAN+rVV10 then relaxed each glass's atoms and volume at 0 K. Springs kept the hot anions from pairing. So fast a quench leaves more disorder than a real glass has, and the composition may really crystallise or unmix. VASP then calculated the cells in r²SCAN+rVV10 at one k-point, without spin. A cell counts as relaxed if no force is over 0.15 eV/Å. A learned potential proposes how the ions follow a strain or a field, and directions in which it slides are pinned. That can leave one cell's modulus a fifth too high. The moduli are Voigt's averages, an upper bound. Neighbours are counted within 1.32 times the cation's usual distance to its three nearest anions, and their means are over the cations. The mean bond length averages each kind of bond's median. The formation energy is from the elements' crystals and molecules, whose runs had their own cutoff and k-meshes, with no correction. The electrons' responses are plain r²SCAN's. The spectrum is of independent electrons on a finer mesh, with the empty bands raised by HSE06's shift. Tauc's line is fitted where α is 30,000 to 200,000 per cm, and no gap is given where it ends well below the cells' lowest transitions. The index is at 633 nm, from ε∞ in a finite field, with that spectrum's dispersion.", "check_against_measurements": {"summary": "Against measurements on dense films and bulk glasses of oxides and oxynitrides, this method's mean error, and its root-mean-square error in a change, were: density 1% low and 5% (45 cases); Young's modulus 18% low and 21% (29 cases); index 1% high and 3% (34 cases); dielectric constant κ 3% low and 37% (76 cases); Tauc gap 13% low and 23% (31 cases, and 1 with no value). Over amorphous materials of all sorts, they were 1% high and 2% for 50 bond lengths, and 1% high and 13% for 53 coordination numbers. No formation energy or thermal conductivity was compared.", "properties": {"density": {"bar": "met", "least_change_taken_as_resolved": "12%"}, "Young's modulus": {"bar": "missed, with an error in a change of 21% (23% among films), against a bar of 11% and 64% for predicting no change", "least_change_taken_as_resolved": "26%"}, "refractive index": {"bar": "missed, with an error in a change of 4.1% among films, against a bar of 3.5% and 19% for predicting no change", "least_change_taken_as_resolved": "7%"}, "dielectric constant κ": {"bar": "missed, with an error in a change of 37% (45% among films), against a bar of 15% and 90% for predicting no change", "least_change_taken_as_resolved": "57%"}, "Tauc gap": {"bar": "missed, with an error in a change of 23%, against a bar of 9% and 39% for predicting no change", "least_change_taken_as_resolved": "26%"}, "mean bond length": {"bar": "missed, with an error in a change of 2.7% among films, against a bar of 2% and 22% for predicting no change", "least_change_taken_as_resolved": "4%"}, "mean coordination number": {"bar": "missed, with an error in a change of 13% (15% among films), against a bar of 10% and 69% for predicting no change", "least_change_taken_as_resolved": "17%"}}}, "density_g_per_cm3": {"mean": 4.037, "standard_error": 0.06, "cells": 6}, "youngs_modulus_gpa": {"mean": 85.878, "standard_error": 6.98, "cells": 6}, "refractive_index": {"mean": 2.175, "standard_error": 0.032, "cells": 4}, "static_dielectric_constant": {"mean": 19.812, "standard_error": 1.954, "cells": 4}, "tauc_gap_ev": {"mean": 4.097, "standard_error": 0.03, "cells": 4}, "mean_coordination": {"mean": 5.151, "standard_error": 0.072, "cells": 6}, "mean_bond_length_angstrom": {"mean": 1.887, "standard_error": 0.009, "cells": 6}, "formation_energy_ev_per_atom": {"mean": -3.068, "standard_error": 0.009, "cells": 6}, "reuss_lower_bound_on_youngs_modulus_gpa": 63.72, "neighbours": {"O": {"Si": {"number": 0.246, "median_distance_angstrom": 1.627}, "Ti": {"number": 1.892, "median_distance_angstrom": 1.925}, "W": {"number": 0.292, "median_distance_angstrom": 1.859}}, "Si": {"O": {"number": 4.0, "median_distance_angstrom": 1.627}}, "Ti": {"O": {"number": 5.347, "median_distance_angstrom": 1.925}}, "W": {"O": {"number": 5.174, "median_distance_angstrom": 1.859}}}, "spectrum": {"note": "Near and below the gap it includes the defect states that so fast a quench leaves.", "photon_energy_ev": [3.1, 3.6, 4.1, 4.6, 5.1, 5.6, 6.1, 6.6, 7.1], "epsilon_2": [0.0, 0.0, 0.069, 1.106, 3.84, 5.963, 6.091, 5.419, 4.773]}, "notes_on_the_results": {"remarks": ["HSE06's highest filled and lowest empty levels at Γ, which may be a defect's, lie 4.09, 3.72, 4.03, 4.06 eV apart in the cells. It puts the six levels on each side of the gap 1.16 eV further apart, on average, than r²SCAN does.", "Tauc's line is fitted to the cells' mean r²SCAN spectrum of independent electrons, raised by that much, where α is 30,000 to 200,000 cm⁻¹. α first reaches 10,000 cm⁻¹ at 4.20 eV and 100,000 cm⁻¹ at 4.65 eV.", "The cells' own indices are 2.121, 2.220, 2.119, 2.239, and those cells' mean density is 4.018 g/cm³."]}, "run_times": ["melt and quench on the learned potential PET-MAD-S 1.6 (with VASP's single points, to correct its pressure), 6 runs (99 to 100 atoms): 3,872 to 6,516 s each on 4 vCPUs (AMD EPYC, Intel Xeon).", "r²SCAN+rVV10 relaxation in VASP, 6 runs (99 to 100 atoms): 1,104 to 3,729 s each on 16 vCPUs (AMD EPYC, Intel Xeon).", "r²SCAN response to a field in VASP, 4 runs (100 atoms): 1,326 to 3,107 s each on 16 vCPUs (AMD EPYC, Intel Xeon).", "r²SCAN response to a field in VASP (again, by damped steps, as the Born charges had missed their sum rule), 3 runs (100 atoms): 3,555 to 5,144 s each on 16 vCPUs (AMD EPYC).", "r²SCAN+rVV10 force constants in VASP, 4 runs (100 atoms): 636 to 815 s each on 16 vCPUs (AMD EPYC, Intel Xeon).", "r²SCAN+rVV10 elastic constants in VASP, 6 runs (99 to 100 atoms): 1,139 to 2,116 s each on 16 vCPUs (AMD EPYC, Intel Xeon).", "HSE06 levels in VASP, 4 runs (100 atoms): 197 to 305 s each on 16 vCPUs (AMD EPYC, Intel Xeon).", "r²SCAN optical spectrum in VASP, 4 runs (100 atoms): 639 to 782 s each on 16 vCPUs (AMD EPYC, Intel Xeon)."]}